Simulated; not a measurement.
{"formula": "AgCdInS3", "space_group": "Cm", "property": "point defect", "of": {"defect": "N on S's site", "site": ["S", "2a", 0.167, 0, 0.9073]}, "method": {"name": "HSE06 supercell at one k-point, with the atoms held where r²SCAN+rVV10 left them after a search in PBEsol, and corrected for its size", "program": "VASP 6.6.1, with our DFT code for the band gap and the permittivities, and pydefect 0.10.1 for the correction"}, "notes": ["Only the nearest neighbours are listed, so longer bonds may be left out.", "The remaining notes are on the crystal's structure and ground state.", "r²SCAN+rVV10 puts Cu's and Ag's filled d levels too high, so such a compound's gap is typically 0.6 to 1.1 eV too narrow, and can close."], "caution": "Some of these results are doubtful; see the notes after them.", "structure": {"cell": {"a": 13.647, "b": 4.076, "c": 5.87, "beta": 115.59}, "sites": [["Ag", "2a", 0, 0, 0], ["Cd", "2a", 0.3358, 0, 0.3373], ["In", "2a", 0.6627, 0, 0.6511], ["S", "2a", 0.167, 0, 0.9073], ["S", "2a", 0.5004, 0, 0.2547], ["S", "2a", 0.829, 0, 0.5848]], "relaxed_in": "r²SCAN+rVV10", "starting_structure": "a calculated one, made by putting other elements into a structure from the Materials Project or the Crystallography Open Database and relaxing it with the learned potential PET-OMat"}, "values": {"host_band_gap_eV": 1.25, "stable_charges": [0, -1], "further_charges_may_be_stable": true, "transition_levels": [{"charges": "0/-1", "above_valence_band_eV": null, "below_conduction_band_eV": null}]}, "ground_state": {"method": "r²SCAN+rVV10", "program": "our DFT code", "energy_above_hull_meV_per_atom": 20, "magnetic_order": "none"}, "notes_on_the_results": {"notes": ["Charges from +1 to −1 were calculated, in a supercell of 48 atoms whose images lie 10.0 Å apart. There, at one mean-value k-point, away from Γ, VASP relaxed twelve defect structures with PBEsol, and then, with r²SCAN+rVV10, the best at each charge that the defect held. A relaxation stops, often at its first step in the second functional, once it is predicted to gain under 4 meV more in the first or 8 meV in the second, and that gain is counted. One that runs out of steps may have up to 50 meV left. The size correction (after Kumagai and Oba) uses a static permittivity of 9.2 to 10.3 by axis. Of three sites it is on the one that is lowest at a charge of −1, by 0.26 and 0.60 eV in PBEsol. Its other charges were started only there, and on another site its levels may differ.", "VASP then ran HSE06 on two of the defect's structures and on the perfect cell, with the atoms held. Those are the states that were stable in r²SCAN or might become so, and the hybrid hasn't tested any other charge. The valence-band top is the perfect cell's highest level, moved by r²SCAN's step from its k-point to the true top, and the gap of 1.3 eV is HSE06's by our DFT code.", "As the Fermi level rises through the gap, the defect's charge goes from 0 to −1. (0/−1) isn't settled: at a charge of 0, the search for a trapped hole found only one that has at most a quarter of its orbital on any one atom, and whose depth this method can't give. It isn't known whether the defect can turn positive.", "Counting from the valence-band top, the study from r²SCAN+rVV10's energies, in the same gap, has (0/−1) not settled.", "At a charge of −1, it has 2 In at 2.13 Å, 1 Cd at 2.20 Å and 1 Ag at 2.25 Å, where S had 2 In at 2.52 Å, 1 Ag at 2.56 Å and 1 Cd at 2.58 Å.", "These further numbers aren't settled. By HSE06's own states, at 0 and −1, (0/−1) lies 0.04 eV inside the valence band."], "on_the_method": {"known_error": "Only two deep acceptors' levels were checked, which were 0.06 and 0.13 eV deeper than measured."}}, "run_times": {"this_property": ["Our DFT code, r²SCAN single point, 2 runs (6 atoms): 6 s (64 k-points) and 18 s (243 k-points) on 4 vCPUs (Intel Xeon).", "Our DFT code, r²SCAN single point with band energies, 2 runs (6 atoms, 144 k-points): 10 s (bands at 10 k-points) and 29 s (bands at 283 k-points) on 4 vCPUs (Intel Xeon).", "Our DFT code, HSE06 single point with band energies (6 atoms, 135 k-points, bands at 1 k-point): 2.4 min on 16 vCPUs (Intel Xeon).", "Our DFT code, r²SCAN single point with band energies (6 atoms, 135 k-points, bands at 4 k-points): 5 s on 4 vCPUs (Intel Xeon 6975P-C).", "Our DFT code, r²SCAN DFPT Γ-point phonons, permittivity and Born charges with their ground state (6 atoms, 243 k-points, further k-points of its own for the field's response): 7 s on one H100 GPU.", "pydefect, finite-size charge corrections, 15 runs: 2 to 3 s each on 4 vCPUs, summing to 39 s.", "Its runs, timed or not, include those on the perfect crystal, and the semilocal search for the defect's structures."]}}